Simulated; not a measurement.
{"formula": "InGa2As3", "space_group": "Cc", "property": "relaxed structure and formation energy", "method": {"name": "r²SCAN+rVV10", "program": "dft", "known_error": "On compounds with a large volume per atom in our tests, it missed measured formation enthalpies by 0.06 eV per atom and volumes by 1.7% on average. Its competing phases and elements may have used one too. Put on one zero, their energies agreed within 0.13 meV per atom in nine of ten, but about one magnetic run in fifty ended in another state."}, "notes": ["A learned potential took the relaxation's first steps, and DFT finished it. No distortion of lower symmetry was looked for, except any that an order of spins or orbitals brings, so the crystal may be unstable against one.", "The hull is built from a list of measured and predicted phases of these elements, in the same method. Most of those were relaxed by a learned potential and then loosely by DFT, which in a few left the potential's cell as it was.", "A label such as Ga1 counts that element's sites, in the structure's order.", "The formation energy is relative to fcc In, α-Ga and grey As.", "Our list of phases has no other structure of this formula, so none was compared."], "caution": "Some of these results are doubtful; see the notes after them.", "values": {"formation_energy_eV_per_atom": -0.403, "energy_above_hull_meV_per_atom": 11, "cohesive_energy_eV_per_atom": 3.38, "band_gap_eV": 0.64, "gap_is_direct": true, "least_direct_gap_eV": 0.64, "density_g_per_cm3": 5.47, "volume_Å3_per_atom": 24.23, "magnetic_order": "none", "dimensions_of_bonding": 3, "is_polar": true, "nearest_neighbours_Å": {"Ga–As": 2.44, "In–As": 2.6}, "neighbours": {"In": "4 As (1 at 2.60 and 3 at 2.62 Å) [InAs₄ tetrahedron]", "Ga1": "4 As (1 at 2.44 and 3 at 2.46 Å) [GaAs₄ tetrahedron, angles 106 to 112°]", "Ga2": "4 As (1 at 2.44, 1 at 2.45 and 2 at 2.47 Å) [GaAs₄ tetrahedron]", "As1": "2 Ga at 2.44 Å and 2 In at 2.60 and 2.62 Å", "As2": "3 Ga (1 at 2.46 and 2 at 2.47 Å) and 1 In at 2.62 Å", "As3": "3 Ga (1 at 2.45 and 2 at 2.46 Å) and 1 In at 2.62 Å"}, "lowest_mixture_of_other_formulas": [{"formula": "GaAs", "space_group": "F-43m", "share_of_atoms": 0.667, "formation_energy_eV_per_atom": -0.441, "structure_is_from": "the Materials Project"}, {"formula": "InAs", "space_group": "F-43m", "share_of_atoms": 0.333, "formation_energy_eV_per_atom": -0.36, "structure_is_from": "the Materials Project"}], "energy_above_that_mixture_meV_per_atom": 11}, "structure": {"cell": {"a": 7.085, "b": 12.295, "c": 7.073, "beta": 109.27}, "sites": [["In", "4a", 0, 0.086, 0], ["Ga", "4a", 0.0003, 0.417, -0.0001], ["Ga", "4a", 0.4992, 0.246, -0.0006], ["As", "4a", 0.364, 0.4071, 0.1102], ["As", "4a", 0.3675, 0.2399, 0.6302], ["As", "4a", 0.3918, 0.0817, 0.1321]], "relaxed_in": "r²SCAN+rVV10", "before_relaxation": {"source": "a calculated one from the Alexandria database", "space_group": "Cc", "cell": {"a": 7.211, "b": 12.508, "c": 7.203, "beta": 109.32}, "sites": [["In", "4a", 0, 0.086, 0], ["Ga", "4a", 0.0002, 0.4169, 0.0008], ["Ga", "4a", 0.4991, 0.2462, 0], ["As", "4a", 0.3642, 0.4077, 0.111], ["As", "4a", 0.3677, 0.2404, 0.6306], ["As", "4a", 0.3913, 0.0819, 0.1325]]}}, "notes_on_the_results": {"notes": ["With a gap as narrow as this crystal's, r²SCAN+rVV10 can put the wrong valley lowest, as it does in Ge.", "Through its 4 As, In shares corners with 2 In (In–As–In 104°) and 10 Ga. Through its 4 As, each Ga shares corners with 5 In and 7 Ga (Ga–As–Ga 111 to 115°).", "The relaxed crystal is itself among the listed phases, one from Alexandria.", "No moments survive from a start with parallel spins.", "The band gap is direct, at Γ.", "At its size, the gap in r²SCAN+rVV10 is typically 20 to 40% too narrow, by our tests, and can be under half the real one."]}, "run_times": {"relaxation_and_ground_state": ["The learned potential PET-MAD, first guess at the structure, which DFT may not use (12 atoms): 22 s on 4 vCPUs (AMD EPYC).", "r²SCAN+rVV10 single point (12 atoms, 36 k-points, spin-polarised): 33 s on 4 vCPUs (AMD EPYC).", "r²SCAN+rVV10 single point (12 atoms, 135 k-points): 14 s on 16 vCPUs (AMD EPYC).", "r²SCAN+rVV10 relaxation (12 atoms, 4×4×4 k-mesh, 5 steps): 12 s on 16 vCPUs (AMD EPYC).", "r²SCAN+rVV10 single point with band energies, 2 runs (12 atoms, 100 k-points): 11 s (bands at 5 k-points) and 23 s (bands at 150 k-points) on 16 vCPUs (AMD EPYC).", "Together these used 20 vCPU-minutes."]}}